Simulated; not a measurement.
{"property": "adsorption energy", "adsorbate": "NF3", "adsorbate_name": "nitrogen trifluoride", "adsorbate_formula": "F3N", "surface": "bare TiN(100)", "series": ["Adsorption of fluorinating gases on bare TiN(100), changing the gas", "Adsorption of the compounds MF3 on bare TiN(100), changing the central atom M", "Adsorption of NF3 on the metals, nitrides and oxides that meet in selective deposition, changing the surface"], "definition": "The energy of the slab with one adsorbate, less those of the relaxed clean slab and the free adsorbate, so that a negative one means binding. It has no zero-point, thermal or spin–orbit term.", "method": "Plane-wave PAW DFT, with a dipole correction and Gaussian smearing of 0.2 eV, extrapolated to none. r²SCAN+rVV10 relaxed the slabs at a cutoff of 570 eV with a shifted 2×2 mesh, and their energies are single points with a Γ-centred 3×3 mesh. rev-vdW-DF2 and vdW-DF2 each relaxed the lowest structure and its references again, with no search of its own (so a looser form may be lower in it) and with the slab scaled to its own lattice, at 510 eV (570 for vdW-DF2). The free adsorbate is in a box, at Γ with 0.01 eV of smearing. The DFT code's cutoffs are the middle of a smooth edge, and its single points have its search for lower electronic states. The slab's runs have no spin.", "slab": "The slab was cut from the bulk crystal, with 4 atomic layers. The lowest 2 are held at the bulk's places. Its cell has 52 Ti and 52 N, and one adsorbate on one side, which is 0.86 per nm².", "search": "The learned potential PET-MAD with D3 and another learned potential proposed poses from 208 starts and 48 further moves. DFT took a few steps in 15 trials, and went on to relax 5. The search was for the whole molecule, and didn't look for its reactions, whose products may lie much lower. Starts were put in contact, so a barrier may lie between the gas and a structure here.", "known_errors": "Against 5 measured energies of small molecules on RuO₂, IrO₂ and TiN, r²SCAN+rVV10 failed our check. It missed them by 0.47 eV on average (41% of their mean), mostly binding too strongly. The other methods' errors in the energies were 31% in rev-vdW-DF2, 17% in vdW-DF2 and 36% in RPBE. None of those adsorbates had F. Against the RPA on its own structures, on Cu, Ru, Mo and TiN, r²SCAN+rVV10 bound molecules more strongly by 0.42 eV on average (44%, in 38 cases), and atoms and radicals by 0.45 eV (12%, in 17). rev-vdW-DF2 did so by 21% and 13%. In 70 random cases, two searches that were at least as thorough as this one differed by over 0.05 eV in five (by up to 1.2 eV, or about 50%), and in a sixth only one of them found a minimum with the molecule whole. So a lower structure is missed in a few per cent or more. In 25 cases, 1.3 to 2 times the area moved the energy by 0.02 eV on average (1%), and 0.19 at most. On ten metallic faces two more held layers moved CO's and O's energies by 0.06 eV on average (2%), and by 0.13 at most. ", "doubts": ["Some of these results are doubtful; see the notes after them."], "adsorption_energy_eV": {"r²SCAN+rVV10": -0.51, "rev-vdW-DF2": null, "vdW-DF2": null}, "why_null": {"rev-vdW-DF2": "It didn't keep this form in that functional. It is split into FN (bonded to the surface's Ti) and 2 × F (bonded to the surface's Ti). Within the adsorbate 2 F–N bonds opened.", "vdW-DF2": "It didn't keep this form in that functional. It is split into N (bonded to the surface's Ti) and 3 × F (bonded to the surface's Ti). Within the adsorbate 3 F–N bonds opened."}, "lower_product_from_another_start": {"about": "So in r²SCAN+rVV10 the whole adsorbate is at best metastable. The barrier to this wasn't calculated and may be high, and other products may lie lower.", "binding": "It is split into N (bonded to the surface's N and Ti) and 3 × F (bonded to the surface's Ti). Within the adsorbate 3 F–N bonds opened.", "energy_from_the_same_zero_eV": {"r²SCAN+rVV10": -10.68, "rev-vdW-DF2": -9.73, "vdW-DF2": -10.81}}, "log10_of_the_desorption_rate_per_s": {"about": "Only an estimate, which takes the binding energy for the barrier. Its prefactor of 1e16 per second is assumed, and could be off by two or three powers of ten. Each 0.1 eV of error in the energy is about another, and r²SCAN+rVV10 mostly binds too strongly, so the true rate is probably higher. A reaction may come first.", "150 °C": {"r²SCAN+rVV10": 10}, "300 °C": {"r²SCAN+rVV10": 12}}, "in_r²SCAN+rVV10": {"geometry": {"about": "A bond here is a distance within 0.4 Å of the sum of two covalent radii, or 0.3 Å with H.", "binding": "Its N is bonded to 1 Ti of the surface.", "bonds_to_the_surface": {"adsorbate N (which had bonds to 3 F) to surface Ti (which had 5 N among its neighbours)": {"ang": [2.39], "bond_index_ICOBI": [0.2]}}, "height_of_its_lowest_N_over_the_outermost_N_and_Ti_ang": 2.34, "its_most_changed_bonds_free_and_adsorbed_ang": {"F–N": [[1.381, 1.388], [1.381, 1.387], [1.381, 1.383]]}, "angles_free_and_adsorbed_deg": {"at its bonded N": [[101.6, 101.6, 101.6], [101.3, 101.5, 101.6]]}, "largest_move_in_the_slab_but_for_H_ang": {"Ti": 0.04}, "shortest_distance_to_its_periodic_images_ang": 8.66}, "parts_of_the_energy_eV": {"straining_the_slab": 0.02, "straining_the_adsorbate": 0.0, "joining_the_two_in_those_shapes": -0.53}, "rVV10's_term_within_the_whole_eV": -0.22, "bader_charges_e": {"net_on_the_adsorbate's_atoms": -0.11, "at_its_closest_bonds_before_and_after": {"adsorbate N (which had bonds to 3 F)": [0.88, 0.77], "surface Ti (which had 5 N among its neighbours)": [1.84, 1.83]}}, "dipole_of_the_free_adsorbate_debye": 0.22, "work_function_clean_and_covered_eV": [2.78, 2.78], "d_band_centre_of_the_clean_site_from_the_fermi_level_eV": {"Ti": 0.83}, "vibrations": {"about": "Harmonic and unscaled. The slab is fixed but for atoms bonded to the adsorbate (unless 6.5 or more times as heavy as their partner), so some modes are partly the slab's. The zero-point change is with all of it fixed. The adsorbed list has only modes with over 12% of their kinetic energy on the adsorbate. Modes against the surface are rough, and those under 100 cm⁻¹ aren't listed.", "free_per_cm": [1048, 856, 853, 647, 484, 484], "adsorbed_per_cm": [859, 697, 668, 633, 469, 461, 166, 158, 103], "change_of_zero_point_energy_on_adsorption_eV": 0.0}, "structure": {"about": "In Å, from the slab's nearest atom, with z along the outward normal.", "cell_ang": [[10.77, 0.0, 0.0], [0.0, 10.77, 0.0], [0.0, 0.0, 23.0]], "adsorbate": ["N -0.19 -0.07 2.38", "F -0.70 -1.24 2.91", "F 0.96 0.09 3.13", "F -1.03 0.88 2.95"], "nearest_atoms_of_the_slab": ["Ti 0.00 0.00 0.00", "N -2.08 -0.41 0.11", "N 0.42 -2.08 0.11", "N -0.41 2.08 0.11", "N 2.08 0.42 0.11", "Ti -1.66 -2.49 -0.04", "Ti -2.49 1.66 -0.04", "Ti 2.49 -1.66 -0.04", "Ti 1.66 2.49 -0.04", "N -1.24 -4.56 0.11"]}}, "orbital_levels_from_the_vacuum_eV": {"about": "An empty level within 1.2 eV of the vacuum is left out.", "r²SCAN+rVV10": {"free_adsorbate": {"highest_filled": -9.03}}}, "notes_on_the_results": {"doubts": ["In r²SCAN+rVV10, the DFT code gave the warning density_in_vacuum for the slab with the adsorbate.", "In rev-vdW-DF2, the DFT code gave the warning density_in_vacuum for the slab with the adsorbate."]}, "runs_below": "They are those on the slab with its adsorbate, and any that ran out of memory. The references' had like inputs, and are left out with their warnings. The first steps were stopped after six on purpose, which the DFT code can call a failure.", "run_times": ["relaxations with a learned potential, and not DFT (108 atoms): 18 s on one shared H100.", "search for poses with the learned potential PET-MAD-S 1.6.0 and D3 (108 atoms): 727 s on 16 vCPUs (AMD EPYC).", "r²SCAN+rVV10 first steps from several poses in the DFT code, 5 runs (108 atoms): 452 to 1,000 s each on 8 vCPUs (AMD EPYC).", "r²SCAN+rVV10 relaxation, 2 runs (108 atoms): 179 to 729 s each on 8 vCPUs (AMD EPYC).", "r²SCAN+rVV10 forces at displaced structures, for vibrations, in the DFT code (108 atoms): 4,006 s on 8 vCPUs (Intel Xeon).", "run in the DFT code that needed more memory: 773 s on 8 vCPUs (AMD EPYC).", "r²SCAN+rVV10 single point (108 atoms): 424 s on 16 vCPUs (AMD EPYC).", "r²SCAN+rVV10 single point, 2 runs (108 atoms): 388 to 623 s each on 8 vCPUs (AMD EPYC).", "rev-vdW-DF2 relaxation, 2 runs (108 atoms): 135 to 685 s each on 8 vCPUs (AMD EPYC).", "rev-vdW-DF2 single point, 2 runs (108 atoms): 88 to 116 s each on 8 vCPUs (AMD EPYC, Intel Xeon).", "vdW-DF2 relaxation, 2 runs (108 atoms): 183 to 1,323 s each on 8 vCPUs (AMD EPYC, Intel Xeon).", "vdW-DF2 single point, 2 runs (108 atoms): 184 to 216 s each on 8 vCPUs (AMD EPYC)."]}